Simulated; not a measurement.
{"formula": "VFeCo", "space_group": "I4mm", "property": "magnetocrystalline anisotropy and orbital moments", "method": {"name": "r²SCAN with spin–orbit coupling, in the projected form, by second variation, summed by tetrahedra", "program": "dft", "known_error": "On 20 ferromagnetic metals in our tests, given their measured structures and orders, it had the measured easy direction for 16 and the anisotropy constant within a factor of two for 10, but another order can reverse its sign. r²SCAN has no unique form for spins that can tilt. On 60 random magnets with small cells, in the DFT code but with smearing, older PAW data and coarser k-meshes, the spin–orbit part in its multicollinear form, which we trust less, differed from the projected form's by a median of 21%, and had the other sign for 6. In the projected form, second variation came within 10% of self-consistent runs for 56 of the 58 of those that had both."}, "notes": ["The anisotropy is for 0 K, and includes the dipolar energy. We haven't tested the orbital moments against measurements.", "The remaining notes are on the crystal's structure and ground state.", "r²SCAN puts the magnetic metals Cr, Fe and Co too low in energy beside many of their compounds, so one that has been made can seem unstable, most of all where that element is among its competing phases.", "r²SCAN can give a metal moments that are too large, or that the real one lacks, and can choose the wrong order."], "values": {"anisotropy_constant_MJ_per_m3": -1.81, "anisotropy_energy_meV_per_magnetic_atom": -0.14, "easy_plane_at_right_angles_to": "c", "direction_is_clear_of_the_k_point_error": true, "field_that_turns_it_out_of_the_plane_T": 4.8, "spin_magnetisation_T": 0.94, "orbital_moments_μB": {"spins along c": {"V": -0.018, "Fe": 0.048, "Co": 0.062}, "spins along a": {"V": -0.025, "Fe": 0.049, "Co": 0.064}}}, "structure": {"cell": {"a": 2.926, "c": 8.419}, "sites": [["V", "2a", 0, 0, 0], ["Fe", "2a", 0, 0, 0.3328], ["Co", "2a", 0, 0, 0.6697]], "relaxed_in": "r²SCAN", "starting_structure": "a calculated one from the Alexandria database"}, "ground_state": {"method": "r²SCAN", "program": "dft", "energy_above_hull_meV_per_atom": 83, "magnetic_order": "ferrimagnetic"}, "notes_on_the_results": {"notes": ["In the calculated order, spins are parallel out to 2.48 Å, and opposed in all of the Fe–V pairs at 2.50 Å and in all of the Co–V pairs at 2.51 Å. The real crystal's pattern can be another.", "Spin–orbit coupling is added to the collinear state by second variation. In r²SCAN the spin moments within atomic spheres are V −1.13, Fe 2.67, Co 1.77 μB. The magnetic atoms are taken to be those of V, Fe and Co.", "The spins lie in the plane at right angles to c. Along c they cost 0.135 meV per magnetic atom more, so K = −1.81 MJ/m³, to within about 0.07 from the k-points and how they are summed.", "In meV per magnetic atom, the energy along a less that along c is made of −0.114 from spin–orbit coupling in second variation with smearing, +0.001 from removing the smearing and −0.022 from the dipolar fields between the atoms (without a sample's shape). Half the change in each element's spin–orbit energy is V −0.017, Fe −0.036, Co −0.059. That splits what two elements cause together equally between them, and would add up to the first part if second order were exact.", "Orbital moments are means over a site's atoms, projected on orthogonalised (Löwdin) atomic orbitals, in second variation, and positive where parallel to the atom's spin.", "As a magnet it has no easy axis, and so no magnetic hardness.", "The dipolar part is summed over the spin density of the run without spin–orbit coupling. It leaves out each atom's field on itself, taking an atom to be all the points that lie nearest to it.", "In its projected form, r²SCAN sees the spin density only along the direction that is being tested, so a tilt of the spins away from that direction has no exchange field.", "The finest k-mesh has 9,000 points. The directions' energies are summed on it by tetrahedra, which have no smearing but converge more slowly with the k-mesh. The density, the spin and orbital moments and the elements' shares have a Gaussian smearing of 0.1 eV. The PAW data and the cutoff, of 561 eV, are the defaults of the DFT code."]}, "run_times": {"this_property": ["r²SCAN single point (3 atoms, 1,125 k-points, spin-polarised): 11 s on 4 vCPUs (Intel Xeon).", "NumPy and SciPy, dipolar sum over the spin density: 1 s on 4 vCPUs (Intel Xeon).", "r²SCAN single point with force-theorem magnetic anisotropy, continued from the converged state (3 atoms, 1,125 k-points, 9,000-point k-mesh for the non-self-consistent bands, spin-polarised): 74 s on 4 vCPUs (Intel Xeon).", "Together these used 5.7 vCPU-minutes."]}}